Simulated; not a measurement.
{"material": "amorphous Ta₃₉Ti₃₃Zr₂₈ oxide", "nominal_atomic_percent": {"O": 68.7, "Ta": 12.21, "Ti": 10.33, "Zr": 8.76}, "how_its_cells_were_made": "The learned potential PET-MAD-S 1.6 cooled 6 melts of about 98 atoms (starting temperature 4100 to 4400 K) at 90 to 98 K/ps, with its pressure corrected to DFT's, to 45% of their starting temperature, and then to 300 K in a few ps. VASP, in r²SCAN+rVV10 without spin, then relaxed each glass's atoms and volume at 0 K. Springs kept the hot anions from pairing. So fast a quench leaves more disorder than a real glass has, and the composition may really crystallise or unmix.", "cell": "Number 2 of 6. One cell's values scatter about the glass's.", "atoms_in_the_cell": {"O": 68, "Ta": 12, "Ti": 10, "Zr": 9}, "structure": {"method": "A learned potential's quench, last relaxed in r²SCAN+rVV10 by our DFT code.", "cubic_cell_side_angstrom": 10.616, "positions_angstrom": {"O": [[1.69, 9.46, 3.02], [9.98, 3.24, 5.22], [5.08, 5.7, 7.95], [6.47, 9.89, 5.53], [4.91, 7.03, 3.56], [5.45, 3.14, 7.3], [8.48, 10.27, 1.99], [8.97, 0.19, 9.59], [9.78, 0.7, 6.55], [2.03, 4.06, 6.1], [7.57, 7.94, 3.69], [5.3, 0.34, 8.78], [0.3, 5.86, 9.27], [6.83, 9.04, 0.08], [9.24, 2.85, 10.06], [5.9, 4.69, 2.88], [5.97, 9.31, 2.43], [9.9, 9.5, 4.23], [0.89, 1.18, 4.17], [2.73, 1.96, 7.49], [2.76, 4.14, 8.84], [0.42, 3.4, 8.15], [5.51, 2.56, 4.87], [7.87, 6.23, 7.87], [6.63, 1.02, 0.44], [10.39, 5.62, 6.58], [2.62, 6.46, 8.07], [6.52, 6.87, 1.25], [4.41, 4.66, 5.06], [3.25, 0.51, 2.21], [0.67, 1.03, 8.92], [2.79, 5.58, 3.07], [8.38, 3.57, 7.32], [7.07, 4.94, 5.74], [3.99, 9.27, 4.31], [7.56, 1.27, 4.1], [5.71, 7.27, 5.82], [6.96, 4.36, 9.64], [0.89, 3.61, 3.0], [9.25, 8.0, 9.79], [4.32, 0.85, 6.09], [4.98, 4.74, 0.23], [0.74, 0.03, 0.92], [7.47, 1.18, 7.82], [7.39, 9.02, 8.09], [2.53, 5.77, 0.35], [3.07, 2.44, 4.44], [0.74, 7.17, 3.99], [4.05, 8.97, 7.45], [5.65, 2.0, 2.48], [0.92, 8.15, 0.45], [3.25, 1.62, 9.95], [9.53, 1.89, 2.25], [1.18, 3.21, 0.36], [8.66, 5.47, 0.6], [9.0, 5.61, 4.16], [4.31, 9.94, 0.36], [3.4, 8.08, 1.65], [4.52, 7.39, 9.87], [9.25, 7.99, 5.97], [9.36, 7.71, 2.03], [1.76, 10.04, 5.95], [2.94, 7.11, 5.57], [7.69, 3.39, 1.67], [0.31, 5.4, 1.48], [10.52, 8.91, 7.82], [2.25, 9.71, 9.61], [3.54, 3.17, 1.83]], "Ta": [[10.52, 9.74, 6.08], [1.22, 5.05, 7.65], [10.32, 6.74, 0.2], [6.8, 4.99, 0.93], [5.83, 8.65, 4.28], [9.53, 7.4, 4.04], [3.81, 5.6, 9.64], [7.06, 10.49, 9.33], [4.11, 7.24, 6.97], [2.14, 4.5, 1.74], [6.76, 4.56, 7.81], [7.58, 1.45, 2.27]], "Ti": [[3.87, 2.84, 6.28], [5.76, 5.64, 4.55], [5.06, 8.28, 0.73], [9.04, 4.64, 5.78], [1.09, 3.02, 4.65], [2.47, 9.65, 1.09], [8.69, 7.81, 7.89], [4.67, 3.31, 3.45], [1.74, 2.51, 9.34], [7.67, 8.56, 1.77]], "Zr": [[2.73, 7.57, 3.61], [4.54, 1.33, 0.85], [10.51, 0.1, 2.71], [2.84, 0.31, 4.35], [9.41, 1.94, 8.32], [9.78, 3.62, 1.11], [6.45, 1.17, 5.98], [0.18, 9.72, 9.73], [3.41, 0.14, 8.21]]}}, "density": {"method": "The volume that VASP's r²SCAN+rVV10 gave after the learned potential's quench.", "known_error": "It was 4% from the measured density (root mean square) in 45 oxide glasses and dense films.", "g_per_cm3": 6.33}, "thermal_conductivity": {"method": "Calculated by the harmonic theory of Allen and Feldman, in r²SCAN+rVV10 without spin, by our plane-wave PAW DFT code. That relaxed the cell's atoms again at its volume, to 0.003 eV/Å, and found its force constants by perturbation theory, at 500 eV and Γ. They were interpolated to 4×4×4 wavevectors, with the long-ranged forces of the Born charges. A mode's diffusivity sums its couplings to the others by the heat flux, and we gave that sum's delta function a Gaussian's standard deviation of 1.2 meV, which is four spacings of the lower half of the modes. The modes have Bose–Einstein statistics, and the structure is frozen at every temperature. Anharmonicity, the long free paths of sound waves, any electrons' heat and a film's interfaces are left out.", "known_error": "It usually reads low, and it failed its check on films. For about 55 bulk oxide glasses at room temperature, it gave a median 0.8 of the measured value, and 0.65 to 1.1 for eight in ten. About a quarter of those were measured as diffusivities, which we multiplied by our own heat capacities. For 19 oxide and nitride films the median was 0.8 too, but that range was 0.5 to 1.6, and it predicted the changes between one laboratory's films no better than assuming none. In–Zn and In–Ga–Zn oxides read 0.45 to 0.75, and no oxide of Hf or Zr could be checked. Other temperatures are nearly unchecked, and the cold values can be much lower still, as Si₃N₄'s was at 100 K.", "at_300_k_w_per_m_k": 0.94, "along_x_y_and_z_at_300_k_w_per_m_k": [1.0, 0.872, 0.948], "by_temperature_w_per_m_k": {"100 K": 0.423, "150 K": 0.615, "200 K": 0.759, "250 K": 0.864, "300 K": 0.94, "400 K": 1.04, "500 K": 1.1, "600 K": 1.13}}, "dielectric_response": {"method": "Perturbation theory in r²SCAN+rVV10 by our DFT code, on a shifted 2×2×2 mesh, with the ions' part from the harmonic modes at Γ. One soft mode can dominate that part in a cell.", "known_error": "These weren't themselves checked against measurements. In 356 oxide cells both constants were a median 2% above those of a method in VASP, whose static constant erred by about 25% against measured oxides. That one was 1.6 to 1.8 times too high for five of nine films with much La or Zr, and only 0.4 to 0.6 of the four highest measured constants, those of Nb₂O₅, SrTa₂O₆, LaLuO₃ and a bismuth borate.", "electronic_dielectric_constant": 5.06, "static_dielectric_constant": 26.4, "mean_born_charges_e": {"O": -2.64, "Ta": 6.54, "Ti": 5.07, "Zr": 5.58}}, "run_times": ["r²SCAN+rVV10 relaxation, perturbation theory with a field and Allen–Feldman sums in our DFT code (99 atoms): 510 s on 16 vCPUs (AMD EPYC)."]}